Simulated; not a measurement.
{"formula": "Ba3CaBi2O9", "space_group": "P-3m1", "property": "surface energy and band edges", "of": {"face": "(0 1 -1 2)", "termination": "half a plane of O, with BaBi at 0.50 Å beneath it as cut"}, "method": {"name": "r²SCAN on a slab, with HSE06 for the band edges that are marked so", "program": "dft", "known_error": "In our tests on ten faces, ionisation energies were on average 0.4 eV off in HSE06 and 0.8 in r²SCAN, and up to 1.1 and 1.7 too low (MgO), and seven faces' affinities 0.3 and 0.4 eV off on average, and up to 0.9 and 1.2; the surface energy is untested."}, "notes": ["The cut leaves half of one plane on each side, and a face that ends in a whole plane can have very different values.", "The cut breaks 23.0 Ba–O (2.99 to 3.08 Å), 5.1 Bi–O (2.16 Å) and 2.6 Ca–O (2.24 Å) bonds per nm², for the two new faces together.", "The slab is bare and stoichiometric. A learned potential (PET-OMat) chose its cut and starting positions, from which r²SCAN relaxed it, with its middle held. A reconstruction may have been missed."], "caution": "Some of these results are doubtful; see the notes after them.", "structure": {"cell": {"a": 6.065, "c": 7.454}, "sites": [["Ba", "1a", 0, 0, 0], ["Ba", "2d", "1/3", "2/3", 0.3392], ["Ca", "1b", 0, 0, 0.5], ["Bi", "2d", "1/3", "2/3", 0.8301], ["O", "3e", 0.5, 0, 0], ["O", "6i", 0.1716, 0.8284, 0.6794]], "relaxed_in": "r²SCAN", "starting_structure": "a calculated one from the Alexandria database", "slab": {"atoms": 90, "thickness_A": 18.2, "surface_cell": {"a": 6.06, "b": 12.88, "gamma": 90.0}}}, "values": {"surface_energy_J_per_m2": 0.8, "ionisation_energy_eV": 5.6, "electron_affinity_eV": 5.06, "ionisation_energy_hse06_eV": 6.32, "electron_affinity_hse06_eV": 4.95, "gap_at_face_eV": 0.54, "tensile_surface_stress_averaged_over_directions_N_per_m": 0.1, "outer_atoms_move_out_from_slab_middle_A": {"O": 0.31}}, "ground_state": {"method": "r²SCAN", "program": "dft", "energy_above_hull_meV_per_atom": 7, "magnetic_order": "none"}, "notes_on_the_results": {"notes": ["Relaxing moves O atoms by up to 1.1 Å, so the values are of a face that has rearranged, and may no longer end as it was cut.", "Relaxed in a learned potential, the crystal itself gains a little by distorting, which may have lowered this surface energy by up to 0.05 J/m².", "The values leave out spin–orbit coupling, which takes the crystal's gap from 0.54 to 0.54 eV, and can move both band edges.", "The remaining notes are on the crystal's structure and ground state.", "The crystal lies 7 meV per atom above another structure of this formula, one from the Materials Project in space group Immm.", "At its size, the gap in r²SCAN is typically 20 to 40% too narrow, by our tests, and can be under half the real one."]}, "run_times": {"this_property": ["The learned potential PET-OMat, first guess at the structure, which DFT may not use (15 atoms): 9 s on 4 vCPUs (AMD EPYC).", "The learned potential PET-OMat, screening and relaxations of candidate slabs, 3 runs (at most 128 atoms): from 2.4 min (1 face) to 13 min (12 faces) on 16 vCPUs, summing to 18 min.", "r²SCAN relaxation in a fixed cell, 10 runs (cell with vacuum): from 15 s (30 atoms, 36 k-points, 4 steps) to 97 s (90 atoms, 15 k-points, 6 steps) on 16 vCPUs (AMD EPYC), summing to 8.6 min.", "r²SCAN single point, 17 runs: from 8 s (15 atoms, 9×9×9 k-mesh) to 1.8 min (90 atoms, 40 k-points, cell with vacuum) on 16 vCPUs, summing to 10 min.", "r²SCAN single point, 3 runs: from 9 s (15 atoms, 5×5×5 k-mesh) to 36 s (30 atoms, 16 k-points, cell with vacuum) on 4 vCPUs, summing to 77 s.", "r²SCAN single point with band energies, 2 runs (90 atoms, 15 k-points, bands at 14 k-points, cell with vacuum): 62 s to 1.9 min each on 16 vCPUs (AMD EPYC).", "r²SCAN single point with band energies (15 atoms, 100 k-points, bands at 1 k-point): 8 s on 4 vCPUs (AMD EPYC).", "HSE06 single point with band energies (15 atoms, 100 k-points, bands at 3 k-points): 28 s on 16 vCPUs (AMD EPYC).", "HSE06 single point, 4 runs (cell with vacuum): from 64 s (30 atoms, 16 k-points) to 4.3 min (60 atoms, 6 k-points) on 16 vCPUs, summing to 11 min.", "Together these used 14 vCPU-hours.", "These runs were for 4 cuts of its faces together."]}}